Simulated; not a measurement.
{"material": "amorphous Zr₀.₆Si₀.₄O₁.₂₂N₀.₅₂ on GaN", "family": "amorphous insulators on GaN and silicon carbide", "design": {"channel": "GaN", "host": "Zr", "guest": "Si", "share": 0.4, "nitrogen": 0.3}, "what": "one periodic stack of amorphous Zr₀.₆Si₀.₄O₁.₂₂N₀.₅₂ and GaN(0001), with two interfaces", "formula": "Ga120Zr25H18N144O57Si17", "method": "Quenched from the melt with the learned potential PET-MAD, and partly relaxed in r²SCAN with the channel's inner planes held. The barriers use this stack's line-up, HSE06 edges for the channel, and dielectric-dependent PBE0 edges for the vibrating glass. The channel is two mirrored halves, whose backs are capped with hydrogen and face each other across a gap.", "check_against_measurements": {"summary": "Barriers for holes were compared with 18 photoemission values from three groups, mostly of simple oxides on GaN. A change of insulator within one group's values was 0.63 eV off, against 1.03 eV for predicting no change, but among the metal oxides alone it was hardly better than predicting no change. Barriers for electrons failed the same check (1.6 eV off, no better than no change), and oxynitrides, the interface's own dipole and the other properties are unchecked.", "properties": {"barrier for holes": {"bar": "missed, with an error in a change of 0.63 eV, where 0.5 was allowed and predicting no change gives 1.03", "least_change_taken_as_resolved": "0.65 eV"}}, "failed": {"barrier for electrons": "an error in a change of 1.63 eV, against a bar of 0.50 and 1.60 for predicting no change"}}, "known_limit": "Against 12 measured cases on GaN and SiC, ten of this method's conduction edges were within about 0.8 eV, as often high as low. MgO's was about 3 eV too low, and that of an oxide of Al and Ti 1.5 eV too high. So a change in the barrier for electrons between insulators was no better than predicting none.", "caveats": ["By our own rule, a cell is partly crystallised if its cations' strongest Bragg peak is over half a perfect crystal's. Glassy ones have 0.15 to 0.4 of it, and some lie between.", "The hybrid's gaps of these glasses can miss those of real films by about 2 eV either way. Silica's is 9.9 eV against a measured 8.9 (Afanas'ev and Stesmans, 2000), and MgO's barriers on GaN are 2.3 eV for holes and 0.1 for electrons, against a measured 1.2 and 2.8 (Supardan and colleagues, 2019)."], "against_photoemission": "This very pair wasn't compared. In the check's ZrO₂ on GaN, the insulator's conduction edge over the channel's valence edge is 0.32 eV below one group's measured value, and the barrier for holes is 0.75 eV above one group's measured value. Nitrogen moves the valence edge, and this design may miss by another amount.", "quench_ps": 13.8, "partly_crystallised": false, "strongest_bragg_peak_of_the_cations": 0.228, "barriers_ev": {"electrons": 2.233, "holes": -0.439}, "r2scan_gap_at_one_k_point_ev": 1.343, "largest_force_left_ev_angstrom": 0.06, "structure_from_learned_potential": {"lattice_angstrom": [[9.567, 5.524, 0.0], [-9.567, 5.524, 0.0], [0.0, 0.0, 45.936]], "sites_fractional": [["Ga", 0.9928, 0.5072, 0.6135], ["Ga", 0.1654, 0.8357, 0.6123], ["Ga", 0.9908, 0.999, 0.6148], ["Ga", 0.1674, 0.34, 0.6109], ["Ga", 0.331, 0.6734, 0.6101], ["Ga", 0.3293, 0.1661, 0.6044], ["Ga", 0.496, 0.5038, 0.6083], ["Ga", 0.662, 0.8339, 0.608], ["Ga", 0.5015, 0.0039, 0.6085], ["Ga", 0.6669, 0.3293, 0.6111], ["Ga", 0.8263, 0.664, 0.6095], ["Ga", 0.83, 0.1656, 0.6087], ["N", 0.1598, 0.6679, 0.5972], ["N", 0.329, 0.0005, 0.5955], ["N", 0.1606, 0.1662, 0.5984], ["N", 0.3322, 0.5061, 0.596], ["N", 0.4977, 0.8353, 0.5949], ["N", 0.4985, 0.3349, 0.5983], ["N", 0.6632, 0.6651, 0.5954], ["N", 0.8334, 0.0003, 0.5954], ["N", 0.6665, 0.1678, 0.5946], ["N", 0.8264, 0.4991, 0.5965], ["N", 0.9965, 0.834, 0.5994], ["N", 0.9986, 0.3397, 0.5992], ["Ga", 0.1652, 0.6665, 0.5547], ["Ga", 0.3326, 0.9983, 0.5531], ["Ga", 0.1635, 0.166, 0.5543], ["Ga", 0.333, 0.5015, 0.5537], ["Ga", 0.4996, 0.8332, 0.5533], ["Ga", 0.5018, 0.3346, 0.5537], ["Ga", 0.6669, 0.6669, 0.5532], ["Ga", 0.8339, 0.0001, 0.5538], ["Ga", 0.6667, 0.1666, 0.5532], ["Ga", 0.8332, 0.4997, 0.5542], ["Ga", 0.0002, 0.8342, 0.5553], ["Ga", 0.9996, 0.3351, 0.5551], ["N", 0.0, 0.5, 0.5403], ["N", 0.1667, 0.8333, 0.5403], ["N", 0.0, 0.0, 0.5403], ["N", 0.1667, 0.3333, 0.5403], ["N", 0.3333, 0.6667, 0.5403], ["N", 0.3333, 0.1667, 0.5403], ["N", 0.5, 0.5, 0.5403], ["N", 0.6667, 0.8333, 0.5403], ["N", 0.5, 0.0, 0.5403], ["N", 0.6667, 0.3333, 0.5403], ["N", 0.8333, 0.6667, 0.5403], ["N", 0.8333, 0.1667, 0.5403], ["Ga", 0.0, 0.5, 0.4977], ["Ga", 0.1667, 0.8333, 0.4977], ["Ga", 0.0, 0.0, 0.4977], ["Ga", 0.1667, 0.3333, 0.4977], ["Ga", 0.3333, 0.6667, 0.4977], ["Ga", 0.3333, 0.1667, 0.4977], ["Ga", 0.5, 0.5, 0.4977], ["Ga", 0.6667, 0.8333, 0.4977], ["Ga", 0.5, 0.0, 0.4977], ["Ga", 0.6667, 0.3333, 0.4977], ["Ga", 0.8333, 0.6667, 0.4977], ["Ga", 0.8333, 0.1667, 0.4977], ["N", 0.1667, 0.6667, 0.4838], ["N", 0.3333, 1.0, 0.4838], ["N", 0.1667, 0.1667, 0.4838], ["N", 0.3333, 0.5, 0.4838], ["N", 0.5, 0.8333, 0.4838], ["N", 0.5, 0.3333, 0.4838], ["N", 0.6667, 0.6667, 0.4838], ["N", 0.8333, 1.0, 0.4838], ["N", 0.6667, 0.1667, 0.4838], ["N", 0.8333, 0.5, 0.4838], ["N", 0.0, 0.8333, 0.4838], ["N", 1.0, 0.3333, 0.4838], ["Ga", 0.1667, 0.6667, 0.4412], ["Ga", 0.3333, 1.0, 0.4412], ["Ga", 0.1667, 0.1667, 0.4412], ["Ga", 0.3333, 0.5, 0.4412], ["Ga", 0.5, 0.8333, 0.4412], ["Ga", 0.5, 0.3333, 0.4412], ["Ga", 0.6667, 0.6667, 0.4412], ["Ga", 0.8333, 1.0, 0.4412], ["Ga", 0.6667, 0.1667, 0.4412], ["Ga", 0.8333, 0.5, 0.4412], ["Ga", 0.0, 0.8333, 0.4412], ["Ga", 1.0, 0.3333, 0.4412], ["N", 0.0, 0.5, 0.4272], ["N", 0.1667, 0.8333, 0.4272], ["N", 0.0, 0.0, 0.4272], ["N", 0.1667, 0.3333, 0.4272], ["N", 0.3333, 0.6667, 0.4272], ["N", 0.3333, 0.1667, 0.4272], ["N", 0.5, 0.5, 0.4272], ["N", 0.6667, 0.8333, 0.4272], ["N", 0.5, 0.0, 0.4272], ["N", 0.6667, 0.3333, 0.4272], ["N", 0.8333, 0.6667, 0.4272], ["N", 0.8333, 0.1667, 0.4272], ["Ga", 0.0, 0.5, 0.3846], ["Ga", 0.1667, 0.8333, 0.3846], ["Ga", 0.0, 0.0, 0.3846], ["Ga", 0.1667, 0.3333, 0.3846], ["Ga", 0.3333, 0.6667, 0.3846], ["Ga", 0.3333, 0.1667, 0.3846], ["Ga", 0.5, 0.5, 0.3846], ["Ga", 0.6667, 0.8333, 0.3846], ["Ga", 0.5, 0.0, 0.3846], ["Ga", 0.6667, 0.3333, 0.3846], ["Ga", 0.8333, 0.6667, 0.3846], ["Ga", 0.8333, 0.1667, 0.3846], ["N", 0.1667, 0.6667, 0.3707], ["N", 0.3333, 1.0, 0.3707], ["N", 0.1667, 0.1667, 0.3707], ["N", 0.3333, 0.5, 0.3707], ["N", 0.5, 0.8333, 0.3707], ["N", 0.5, 0.3333, 0.3707], ["N", 0.6667, 0.6667, 0.3707], ["N", 0.8333, 1.0, 0.3707], ["N", 0.6667, 0.1667, 0.3707], ["N", 0.8333, 0.5, 0.3707], ["N", 0.0, 0.8333, 0.3707], ["N", 1.0, 0.3333, 0.3707], ["H", 0.3333, 1.0, 0.3485], ["H", 0.1667, 0.1667, 0.3485], ["H", 0.3333, 0.5, 0.3485], ["H", 0.5, 0.8333, 0.3485], ["H", 0.6667, 0.6667, 0.3485], ["H", 0.6667, 0.1667, 0.3485], ["H", 0.8333, 0.5, 0.3485], ["H", 0.0, 0.8333, 0.3485], ["H", 1.0, 0.3333, 0.3485], ["Ga", 0.0098, 0.5058, 0.9992], ["Ga", 0.1709, 0.8405, 0.0001], ["Ga", 0.0042, 0.0045, 0.0006], ["Ga", 0.176, 0.3409, 0.9986], ["Ga", 0.3446, 0.6729, 0.0003], ["Ga", 0.3396, 0.1646, 0.9973], ["Ga", 0.5013, 0.5007, 0.0034], ["Ga", 0.6773, 0.836, 0.0021], ["Ga", 0.5075, 0.9985, 0.0022], ["Ga", 0.6697, 0.3265, 0.0017], ["Ga", 0.8368, 0.6627, 1.0], ["Ga", 0.8493, 0.1802, 0.998], ["N", 0.1759, 0.6738, 0.0126], ["N", 0.3393, 0.0013, 0.0146], ["N", 0.1752, 0.1712, 0.0122], ["N", 0.3384, 0.5048, 0.0152], ["N", 0.5096, 0.8337, 0.0151], ["N", 0.5042, 0.333, 0.0136], ["N", 0.6724, 0.666, 0.0141], ["N", 0.8397, 0.0086, 0.0137], ["N", 0.6772, 0.1672, 0.0144], ["N", 0.838, 0.4971, 0.0134], ["N", 0.9984, 0.8336, 0.0141], ["N", 0.0115, 0.3419, 0.0145], ["Ga", 0.1679, 0.6676, 0.056], ["Ga", 0.3337, 0.0004, 0.0566], ["Ga", 0.1686, 0.168, 0.0557], ["Ga", 0.3327, 0.5002, 0.0572], ["Ga", 0.5007, 0.833, 0.0573], ["Ga", 0.4998, 0.3321, 0.0566], ["Ga", 0.6679, 0.6667, 0.057], ["Ga", 0.8346, 0.0024, 0.0565], ["Ga", 0.6689, 0.1668, 0.0568], ["Ga", 0.8343, 0.4995, 0.0565], ["Ga", 0.9996, 0.8334, 0.0566], ["Ga", 0.0015, 0.3343, 0.0564], ["N", 0.0, 0.5, 0.0705], ["N", 0.1667, 0.8333, 0.0705], ["N", 0.0, 0.0, 0.0705], ["N", 0.1667, 0.3333, 0.0705], ["N", 0.3333, 0.6667, 0.0705], ["N", 0.3333, 0.1667, 0.0705], ["N", 0.5, 0.5, 0.0705], ["N", 0.6667, 0.8333, 0.0705], ["N", 0.5, 0.0, 0.0705], ["N", 0.6667, 0.3333, 0.0705], ["N", 0.8333, 0.6667, 0.0705], ["N", 0.8333, 0.1667, 0.0705], ["Ga", 0.0, 0.5, 0.1131], ["Ga", 0.1667, 0.8333, 0.1131], ["Ga", 0.0, 0.0, 0.1131], ["Ga", 0.1667, 0.3333, 0.1131], ["Ga", 0.3333, 0.6667, 0.1131], ["Ga", 0.3333, 0.1667, 0.1131], ["Ga", 0.5, 0.5, 0.1131], ["Ga", 0.6667, 0.8333, 0.1131], ["Ga", 0.5, 0.0, 0.1131], ["Ga", 0.6667, 0.3333, 0.1131], ["Ga", 0.8333, 0.6667, 0.1131], ["Ga", 0.8333, 0.1667, 0.1131], ["N", 0.1667, 0.6667, 0.127], ["N", 0.3333, 1.0, 0.127], ["N", 0.1667, 0.1667, 0.127], ["N", 0.3333, 0.5, 0.127], ["N", 0.5, 0.8333, 0.127], ["N", 0.5, 0.3333, 0.127], ["N", 0.6667, 0.6667, 0.127], ["N", 0.8333, 1.0, 0.127], ["N", 0.6667, 0.1667, 0.127], ["N", 0.8333, 0.5, 0.127], ["N", 0.0, 0.8333, 0.127], ["N", 1.0, 0.3333, 0.127], ["Ga", 0.1667, 0.6667, 0.1696], ["Ga", 0.3333, 1.0, 0.1696], ["Ga", 0.1667, 0.1667, 0.1696], ["Ga", 0.3333, 0.5, 0.1696], ["Ga", 0.5, 0.8333, 0.1696], ["Ga", 0.5, 0.3333, 0.1696], ["Ga", 0.6667, 0.6667, 0.1696], ["Ga", 0.8333, 1.0, 0.1696], ["Ga", 0.6667, 0.1667, 0.1696], ["Ga", 0.8333, 0.5, 0.1696], ["Ga", 0.0, 0.8333, 0.1696], ["Ga", 1.0, 0.3333, 0.1696], ["N", 0.0, 0.5, 0.1836], ["N", 0.1667, 0.8333, 0.1836], ["N", 0.0, 0.0, 0.1836], ["N", 0.1667, 0.3333, 0.1836], ["N", 0.3333, 0.6667, 0.1836], ["N", 0.3333, 0.1667, 0.1836], ["N", 0.5, 0.5, 0.1836], ["N", 0.6667, 0.8333, 0.1836], ["N", 0.5, 0.0, 0.1836], ["N", 0.6667, 0.3333, 0.1836], ["N", 0.8333, 0.6667, 0.1836], ["N", 0.8333, 0.1667, 0.1836], ["Ga", 0.0, 0.5, 0.2262], ["Ga", 0.1667, 0.8333, 0.2262], ["Ga", 0.0, 0.0, 0.2262], ["Ga", 0.1667, 0.3333, 0.2262], ["Ga", 0.3333, 0.6667, 0.2262], ["Ga", 0.3333, 0.1667, 0.2262], ["Ga", 0.5, 0.5, 0.2262], ["Ga", 0.6667, 0.8333, 0.2262], ["Ga", 0.5, 0.0, 0.2262], ["Ga", 0.6667, 0.3333, 0.2262], ["Ga", 0.8333, 0.6667, 0.2262], ["Ga", 0.8333, 0.1667, 0.2262], ["N", 0.1667, 0.6667, 0.2401], ["N", 0.3333, 1.0, 0.2401], ["N", 0.1667, 0.1667, 0.2401], ["N", 0.3333, 0.5, 0.2401], ["N", 0.5, 0.8333, 0.2401], ["N", 0.5, 0.3333, 0.2401], ["N", 0.6667, 0.6667, 0.2401], ["N", 0.8333, 1.0, 0.2401], ["N", 0.6667, 0.1667, 0.2401], ["N", 0.8333, 0.5, 0.2401], ["N", 0.0, 0.8333, 0.2401], ["N", 1.0, 0.3333, 0.2401], ["H", 0.3333, 1.0, 0.2623], ["H", 0.1667, 0.1667, 0.2623], ["H", 0.3333, 0.5, 0.2623], ["H", 0.5, 0.8333, 0.2623], ["H", 0.6667, 0.6667, 0.2623], ["H", 0.6667, 0.1667, 0.2623], ["H", 0.8333, 0.5, 0.2623], ["H", 0.0, 0.8333, 0.2623], ["H", 1.0, 0.3333, 0.2623], ["O", 0.5805, 0.1915, 0.8363], ["O", 0.259, 0.063, 0.7122], ["Zr", 0.4377, 0.0061, 0.8179], ["O", 0.571, 0.9349, 0.7392], ["N", 0.2575, 0.7826, 0.7573], ["Zr", 0.6601, 0.383, 0.7329], ["Zr", 0.1358, 0.8522, 0.8555], ["O", 0.0542, 0.3865, 0.9104], ["N", 0.5286, 0.1816, 0.7075], ["O", 0.9888, 0.8641, 0.7692], ["Zr", 0.0068, 0.713, 0.9307], ["N", 0.1883, 0.4903, 0.7729], ["O", 0.3997, 0.7075, 0.7988], ["N", 0.6364, 0.4202, 0.9022], ["Zr", 0.3059, 0.4244, 0.7415], ["Zr", 0.9187, 0.9514, 0.8785], ["Si", 0.8492, 0.9137, 0.9401], ["Si", 0.8008, 0.9809, 0.6632], ["O", 0.9046, 0.2379, 0.9596], ["O", 0.3292, 0.7116, 0.6486], ["O", 0.356, 0.27, 0.673], ["O", 0.403, 0.6829, 0.9598], ["O", 0.6705, 0.7491, 0.7895], ["O", 0.3221, 0.2227, 0.8986], ["O", 0.3378, 0.1814, 0.8138], ["N", 0.8745, 0.2877, 0.7954], ["Si", 0.031, 0.4444, 0.7919], ["N", 0.8518, 0.026, 0.7654], ["Zr", 0.5608, 0.8822, 0.9342], ["N", 0.4507, 0.4735, 0.7915], ["O", 0.1051, 0.4734, 0.8242], ["N", 0.6757, 0.8201, 0.6484], ["Zr", 0.0657, 0.9409, 0.6877], ["O", 0.9187, 0.7729, 0.8617], ["Si", 0.3439, 0.8555, 0.6618], ["N", 0.9621, 0.9947, 0.6562], ["O", 0.3572, 0.009, 0.8633], ["O", 0.0246, 0.5157, 0.9579], ["O", 0.6935, 0.5891, 0.7532], ["Zr", 0.8113, 0.8253, 0.7496], ["O", 0.2817, 0.2389, 0.7647], ["Si", 0.6317, 0.5841, 0.7869], ["O", 0.4125, 0.6547, 0.7427], ["Zr", 0.0235, 0.4752, 0.8702], ["Si", 0.6545, 0.6732, 0.6644], ["Si", 0.3901, 0.6473, 0.8846], ["N", 0.7937, 0.9519, 0.847], ["O", 0.9798, 0.5579, 0.7859], ["N", 0.5025, 0.0932, 0.9099], ["O", 0.5628, 0.32, 0.778], ["Zr", 0.7219, 0.3695, 0.8147], ["N", 0.1963, 0.8891, 0.9052], ["O", 0.0653, 0.1192, 0.9044], ["Zr", 0.4946, 0.2496, 0.8756], ["Zr", 0.8948, 0.1431, 0.8243], ["O", 0.9644, 0.55, 0.6511], ["O", 0.1096, 0.0395, 0.8514], ["O", 0.2172, 0.3753, 0.6488], ["O", 0.1323, 0.8474, 0.9616], ["Si", 0.3586, 0.5241, 0.9462], ["O", 0.3486, 0.497, 0.6981], ["N", 0.267, 0.3279, 0.8458], ["O", 0.2418, 0.5304, 0.8687], ["O", 0.6489, 0.696, 0.6987], ["Si", 0.3965, 0.2153, 0.7032], ["Zr", 0.0942, 0.7674, 0.7817], ["Si", 0.3697, 0.939, 0.8952], ["Zr", 0.7783, 0.5546, 0.8688], ["O", 0.4531, 0.3545, 0.7239], ["N", 0.3557, 0.1432, 0.9565], ["N", 0.2111, 0.8836, 0.8138], ["N", 0.3848, 0.8573, 0.6974], ["O", 0.6334, 0.2861, 0.9594], ["N", 0.9175, 0.834, 0.9194], ["Zr", 0.2011, 0.3206, 0.8881], ["Zr", 0.3995, 0.9709, 0.7354], ["O", 0.4858, 0.6597, 0.8548], ["O", 0.6693, 0.0292, 0.8067], ["N", 0.5227, 0.0004, 0.9616], ["N", 0.1961, 0.3965, 0.9583], ["O", 0.9791, 0.736, 0.6902], ["O", 0.1293, 0.6776, 0.8608], ["Zr", 0.0574, 0.1058, 0.7541], ["O", 0.1193, 0.2745, 0.7303], ["N", 0.8505, 0.4451, 0.8484], ["O", 0.4706, 0.8816, 0.8413], ["O", 0.8026, 0.1196, 0.648], ["Si", 0.3119, 0.6685, 0.7681], ["N", 0.4157, 0.8059, 0.8992], ["Zr", 0.7211, 0.1104, 0.7656], ["O", 0.503, 0.5302, 0.6515], ["Si", 0.0372, 0.3786, 0.9458], ["O", 0.4792, 0.4918, 0.9616], ["O", 0.6827, 0.2985, 0.6492], ["O", 0.7385, 0.5646, 0.808], ["Si", 0.1947, 0.1715, 0.8293], ["O", 0.7047, 0.8349, 0.9611], ["O", 0.931, 0.5631, 0.9002], ["Si", 0.4978, 0.1278, 0.946], ["Zr", 0.3092, 0.5141, 0.8238], ["O", 0.769, 0.9598, 0.9155], ["O", 0.756, 0.2809, 0.7421], ["O", 0.0755, 0.1529, 0.8051], ["Si", 0.4125, 0.3031, 0.7877], ["O", 0.8162, 0.6136, 0.9593], ["N", 0.3867, 0.5336, 0.9103], ["O", 0.2058, 0.8713, 0.6524], ["O", 0.7787, 0.482, 0.6982], ["Si", 0.3465, 0.4152, 0.6695], ["Zr", 0.6336, 0.4587, 0.9422], ["Zr", 0.1794, 0.046, 0.9284], ["O", 0.5929, 0.4137, 0.8481], ["Si", 0.8806, 0.59, 0.674], ["O", 0.991, 0.2553, 0.8597], ["Zr", 0.6388, 0.14, 0.6743], ["Zr", 0.5215, 0.7933, 0.7077], ["N", 0.9604, 0.9576, 0.7202], ["Zr", 0.608, 0.8364, 0.8256], ["O", 0.9886, 0.0167, 0.9602], ["O", 0.4956, 0.0604, 0.7738], ["O", 0.7739, 0.6304, 0.6523], ["O", 0.7155, 0.9863, 0.6924], ["N", 0.487, 0.0024, 0.6486]]}, "structure_after_r2scan": {"lattice_angstrom": [[9.567, 5.524, 0.0], [-9.567, 5.524, 0.0], [0.0, 0.0, 45.936]], "sites_fractional": [["Ga", 0.9918, 0.5051, 0.6138], ["Ga", 0.1646, 0.8334, 0.6124], ["Ga", 0.9889, 0.9966, 0.6155], ["Ga", 0.1669, 0.3375, 0.6112], ["Ga", 0.33, 0.6708, 0.6102], ["Ga", 0.3288, 0.164, 0.6055], ["Ga", 0.4957, 0.5018, 0.6089], ["Ga", 0.6612, 0.8316, 0.6087], ["Ga", 0.5005, 0.0013, 0.6094], ["Ga", 0.6665, 0.3272, 0.6117], ["Ga", 0.8255, 0.6617, 0.6103], ["Ga", 0.829, 0.163, 0.6093], ["N", 0.1588, 0.6657, 0.5972], ["N", 0.3287, 0.9989, 0.5957], ["N", 0.1599, 0.1639, 0.5984], ["N", 0.3321, 0.5042, 0.5961], ["N", 0.4972, 0.8332, 0.5951], ["N", 0.4978, 0.333, 0.5983], ["N", 0.6628, 0.663, 0.5957], ["N", 0.8321, 0.9981, 0.5956], ["N", 0.6655, 0.1654, 0.5949], ["N", 0.8258, 0.4975, 0.5966], ["N", 0.9954, 0.8319, 0.5995], ["N", 0.9979, 0.3377, 0.5993], ["Ga", 0.165, 0.6663, 0.5549], ["Ga", 0.3328, 0.9984, 0.5535], ["Ga", 0.1636, 0.1656, 0.5546], ["Ga", 0.3332, 0.5014, 0.554], ["Ga", 0.4998, 0.8333, 0.5537], ["Ga", 0.5015, 0.3342, 0.5542], ["Ga", 0.6669, 0.6667, 0.5536], ["Ga", 0.8337, 0.9998, 0.5541], ["Ga", 0.6666, 0.1662, 0.5536], ["Ga", 0.833, 0.4997, 0.5546], ["Ga", 0.9998, 0.8338, 0.5557], ["Ga", 0.9995, 0.3349, 0.5554], ["N", 0.0, 0.5, 0.5403], ["N", 0.1667, 0.8333, 0.5403], ["N", 0.0, 0.0, 0.5403], ["N", 0.1667, 0.3333, 0.5403], ["N", 0.3333, 0.6667, 0.5403], ["N", 0.3333, 0.1667, 0.5403], ["N", 0.5, 0.5, 0.5403], ["N", 0.6667, 0.8333, 0.5403], ["N", 0.5, 0.0, 0.5403], ["N", 0.6667, 0.3333, 0.5403], ["N", 0.8333, 0.6667, 0.5403], ["N", 0.8333, 0.1667, 0.5403], ["Ga", 0.0, 0.5, 0.4977], ["Ga", 0.1667, 0.8333, 0.4977], ["Ga", 0.0, 0.0, 0.4977], ["Ga", 0.1667, 0.3333, 0.4977], ["Ga", 0.3333, 0.6667, 0.4977], ["Ga", 0.3333, 0.1667, 0.4977], ["Ga", 0.5, 0.5, 0.4977], ["Ga", 0.6667, 0.8333, 0.4977], ["Ga", 0.5, 0.0, 0.4977], ["Ga", 0.6667, 0.3333, 0.4977], ["Ga", 0.8333, 0.6667, 0.4977], ["Ga", 0.8333, 0.1667, 0.4977], ["N", 0.1667, 0.6667, 0.4838], ["N", 0.3333, 1.0, 0.4838], ["N", 0.1667, 0.1667, 0.4838], ["N", 0.3333, 0.5, 0.4838], ["N", 0.5, 0.8333, 0.4838], ["N", 0.5, 0.3333, 0.4838], ["N", 0.6667, 0.6667, 0.4838], ["N", 0.8333, 1.0, 0.4838], ["N", 0.6667, 0.1667, 0.4838], ["N", 0.8333, 0.5, 0.4838], ["N", 0.0, 0.8333, 0.4838], ["N", 1.0, 0.3333, 0.4838], ["Ga", 0.1667, 0.6667, 0.4412], ["Ga", 0.3333, 1.0, 0.4412], ["Ga", 0.1667, 0.1667, 0.4412], ["Ga", 0.3333, 0.5, 0.4412], ["Ga", 0.5, 0.8333, 0.4412], ["Ga", 0.5, 0.3333, 0.4412], ["Ga", 0.6667, 0.6667, 0.4412], ["Ga", 0.8333, 1.0, 0.4412], ["Ga", 0.6667, 0.1667, 0.4412], ["Ga", 0.8333, 0.5, 0.4412], ["Ga", 0.0, 0.8333, 0.4412], ["Ga", 1.0, 0.3333, 0.4412], ["N", 0.0, 0.5, 0.4272], ["N", 0.1667, 0.8333, 0.4272], ["N", 0.0, 0.0, 0.4272], ["N", 0.1667, 0.3333, 0.4272], ["N", 0.3333, 0.6667, 0.4272], ["N", 0.3333, 0.1667, 0.4272], ["N", 0.5, 0.5, 0.4272], ["N", 0.6667, 0.8333, 0.4272], ["N", 0.5, 0.0, 0.4272], ["N", 0.6667, 0.3333, 0.4272], ["N", 0.8333, 0.6667, 0.4272], ["N", 0.8333, 0.1667, 0.4272], ["Ga", 0.0, 0.5, 0.3846], ["Ga", 0.1667, 0.8333, 0.3846], ["Ga", 0.0, 0.0, 0.3846], ["Ga", 0.1667, 0.3333, 0.3846], ["Ga", 0.3333, 0.6667, 0.3846], ["Ga", 0.3333, 0.1667, 0.3846], ["Ga", 0.5, 0.5, 0.3846], ["Ga", 0.6667, 0.8333, 0.3846], ["Ga", 0.5, 0.0, 0.3846], ["Ga", 0.6667, 0.3333, 0.3846], ["Ga", 0.8333, 0.6667, 0.3846], ["Ga", 0.8333, 0.1667, 0.3846], ["N", 0.1667, 0.6667, 0.3707], ["N", 0.3333, 1.0, 0.3707], ["N", 0.1667, 0.1667, 0.3707], ["N", 0.3333, 0.5, 0.3707], ["N", 0.5, 0.8333, 0.3707], ["N", 0.5, 0.3333, 0.3707], ["N", 0.6667, 0.6667, 0.3707], ["N", 0.8333, 1.0, 0.3707], ["N", 0.6667, 0.1667, 0.3707], ["N", 0.8333, 0.5, 0.3707], ["N", 0.0, 0.8333, 0.3707], ["N", 1.0, 0.3333, 0.3707], ["H", 0.3333, 1.0, 0.3485], ["H", 0.1667, 0.1667, 0.3485], ["H", 0.3333, 0.5, 0.3485], ["H", 0.5, 0.8333, 0.3485], ["H", 0.6667, 0.6667, 0.3485], ["H", 0.6667, 0.1667, 0.3485], ["H", 0.8333, 0.5, 0.3485], ["H", 0.0, 0.8333, 0.3485], ["H", 1.0, 0.3333, 0.3485], ["Ga", 0.0067, 0.504, 0.9993], ["Ga", 0.168, 0.8383, 0.9997], ["Ga", 0.001, 0.0022, 0.0005], ["Ga", 0.1731, 0.3396, 0.9988], ["Ga", 0.3418, 0.6708, 0.0003], ["Ga", 0.3367, 0.1629, 0.9971], ["Ga", 0.4989, 0.4994, 0.003], ["Ga", 0.6743, 0.8344, 0.0021], ["Ga", 0.5047, 0.9967, 0.0017], ["Ga", 0.6674, 0.3245, 0.0012], ["Ga", 0.8342, 0.661, 0.9997], ["Ga", 0.8465, 0.1781, 0.9982], ["N", 0.1736, 0.6719, 0.0128], ["N", 0.3368, 0.9995, 0.0146], ["N", 0.1722, 0.1694, 0.0123], ["N", 0.3366, 0.5034, 0.0154], ["N", 0.5069, 0.8321, 0.0151], ["N", 0.5026, 0.3321, 0.0135], ["N", 0.6701, 0.6646, 0.0142], ["N", 0.8371, 0.0069, 0.0139], ["N", 0.6747, 0.1656, 0.0144], ["N", 0.8354, 0.4952, 0.0135], ["N", 0.9959, 0.8319, 0.0142], ["N", 0.009, 0.3404, 0.0148], ["Ga", 0.1676, 0.6675, 0.0558], ["Ga", 0.3333, 0.0001, 0.0564], ["Ga", 0.1681, 0.1677, 0.0555], ["Ga", 0.3326, 0.5002, 0.0571], ["Ga", 0.5005, 0.833, 0.0571], ["Ga", 0.4997, 0.332, 0.0563], ["Ga", 0.6677, 0.6665, 0.0568], ["Ga", 0.8343, 0.0022, 0.0564], ["Ga", 0.6686, 0.1666, 0.0566], ["Ga", 0.8339, 0.4993, 0.0563], ["Ga", 0.9992, 0.8332, 0.0564], ["Ga", 0.0012, 0.3342, 0.0564], ["N", 0.0, 0.5, 0.0705], ["N", 0.1667, 0.8333, 0.0705], ["N", 0.0, 0.0, 0.0705], ["N", 0.1667, 0.3333, 0.0705], ["N", 0.3333, 0.6667, 0.0705], ["N", 0.3333, 0.1667, 0.0705], ["N", 0.5, 0.5, 0.0705], ["N", 0.6667, 0.8333, 0.0705], ["N", 0.5, 0.0, 0.0705], ["N", 0.6667, 0.3333, 0.0705], ["N", 0.8333, 0.6667, 0.0705], ["N", 0.8333, 0.1667, 0.0705], ["Ga", 0.0, 0.5, 0.1131], ["Ga", 0.1667, 0.8333, 0.1131], ["Ga", 0.0, 0.0, 0.1131], ["Ga", 0.1667, 0.3333, 0.1131], ["Ga", 0.3333, 0.6667, 0.1131], ["Ga", 0.3333, 0.1667, 0.1131], ["Ga", 0.5, 0.5, 0.1131], ["Ga", 0.6667, 0.8333, 0.1131], ["Ga", 0.5, 0.0, 0.1131], ["Ga", 0.6667, 0.3333, 0.1131], ["Ga", 0.8333, 0.6667, 0.1131], ["Ga", 0.8333, 0.1667, 0.1131], ["N", 0.1667, 0.6667, 0.127], ["N", 0.3333, 1.0, 0.127], ["N", 0.1667, 0.1667, 0.127], ["N", 0.3333, 0.5, 0.127], ["N", 0.5, 0.8333, 0.127], ["N", 0.5, 0.3333, 0.127], ["N", 0.6667, 0.6667, 0.127], ["N", 0.8333, 1.0, 0.127], ["N", 0.6667, 0.1667, 0.127], ["N", 0.8333, 0.5, 0.127], ["N", 0.0, 0.8333, 0.127], ["N", 1.0, 0.3333, 0.127], ["Ga", 0.1667, 0.6667, 0.1696], ["Ga", 0.3333, 1.0, 0.1696], ["Ga", 0.1667, 0.1667, 0.1696], ["Ga", 0.3333, 0.5, 0.1696], ["Ga", 0.5, 0.8333, 0.1696], ["Ga", 0.5, 0.3333, 0.1696], ["Ga", 0.6667, 0.6667, 0.1696], ["Ga", 0.8333, 1.0, 0.1696], ["Ga", 0.6667, 0.1667, 0.1696], ["Ga", 0.8333, 0.5, 0.1696], ["Ga", 0.0, 0.8333, 0.1696], ["Ga", 1.0, 0.3333, 0.1696], ["N", 0.0, 0.5, 0.1836], ["N", 0.1667, 0.8333, 0.1836], ["N", 0.0, 0.0, 0.1836], ["N", 0.1667, 0.3333, 0.1836], ["N", 0.3333, 0.6667, 0.1836], ["N", 0.3333, 0.1667, 0.1836], ["N", 0.5, 0.5, 0.1836], ["N", 0.6667, 0.8333, 0.1836], ["N", 0.5, 0.0, 0.1836], ["N", 0.6667, 0.3333, 0.1836], ["N", 0.8333, 0.6667, 0.1836], ["N", 0.8333, 0.1667, 0.1836], ["Ga", 0.0, 0.5, 0.2262], ["Ga", 0.1667, 0.8333, 0.2262], ["Ga", 0.0, 0.0, 0.2262], ["Ga", 0.1667, 0.3333, 0.2262], ["Ga", 0.3333, 0.6667, 0.2262], ["Ga", 0.3333, 0.1667, 0.2262], ["Ga", 0.5, 0.5, 0.2262], ["Ga", 0.6667, 0.8333, 0.2262], ["Ga", 0.5, 0.0, 0.2262], ["Ga", 0.6667, 0.3333, 0.2262], ["Ga", 0.8333, 0.6667, 0.2262], ["Ga", 0.8333, 0.1667, 0.2262], ["N", 0.1667, 0.6667, 0.2401], ["N", 0.3333, 1.0, 0.2401], ["N", 0.1667, 0.1667, 0.2401], ["N", 0.3333, 0.5, 0.2401], ["N", 0.5, 0.8333, 0.2401], ["N", 0.5, 0.3333, 0.2401], ["N", 0.6667, 0.6667, 0.2401], ["N", 0.8333, 1.0, 0.2401], ["N", 0.6667, 0.1667, 0.2401], ["N", 0.8333, 0.5, 0.2401], ["N", 0.0, 0.8333, 0.2401], ["N", 1.0, 0.3333, 0.2401], ["H", 0.3333, 1.0, 0.2623], ["H", 0.1667, 0.1667, 0.2623], ["H", 0.3333, 0.5, 0.2623], ["H", 0.5, 0.8333, 0.2623], ["H", 0.6667, 0.6667, 0.2623], ["H", 0.6667, 0.1667, 0.2623], ["H", 0.8333, 0.5, 0.2623], ["H", 0.0, 0.8333, 0.2623], ["H", 1.0, 0.3333, 0.2623], ["O", 0.5677, 0.1849, 0.8358], ["O", 0.2583, 0.0536, 0.7122], ["Zr", 0.4231, 0.9978, 0.8179], ["O", 0.5588, 0.9261, 0.7391], ["N", 0.2434, 0.7726, 0.7574], ["Zr", 0.6538, 0.3769, 0.7335], ["Zr", 0.1226, 0.844, 0.8555], ["O", 0.0484, 0.3838, 0.911], ["N", 0.5275, 0.1765, 0.7075], ["O", 0.9739, 0.8557, 0.7704], ["Zr", 0.9976, 0.7079, 0.9305], ["N", 0.1769, 0.4807, 0.7731], ["O", 0.3877, 0.6997, 0.7987], ["N", 0.6234, 0.4109, 0.9024], ["Zr", 0.2969, 0.4155, 0.7418], ["Zr", 0.9077, 0.9439, 0.8789], ["Si", 0.8418, 0.9095, 0.9403], ["Si", 0.7986, 0.978, 0.6639], ["O", 0.9, 0.234, 0.9599], ["O", 0.3268, 0.7057, 0.6486], ["O", 0.3536, 0.2628, 0.6731], ["O", 0.3976, 0.68, 0.9602], ["O", 0.6606, 0.7407, 0.7898], ["O", 0.3102, 0.2155, 0.8984], ["O", 0.3258, 0.1726, 0.8142], ["N", 0.8635, 0.2782, 0.796], ["Si", 0.0204, 0.4344, 0.7922], ["N", 0.8368, 0.014, 0.763], ["Zr", 0.5516, 0.8756, 0.9338], ["N", 0.4421, 0.4656, 0.7917], ["O", 0.0929, 0.4635, 0.8248], ["N", 0.6727, 0.816, 0.6491], ["Zr", 0.063, 0.9352, 0.6883], ["O", 0.9062, 0.7647, 0.8621], ["Si", 0.34, 0.8486, 0.6623], ["N", 0.9588, 0.99, 0.6565], ["O", 0.3449, 0.0007, 0.863], ["O", 0.0183, 0.5114, 0.9584], ["O", 0.6848, 0.5808, 0.7537], ["Zr", 0.8007, 0.8161, 0.7491], ["O", 0.2707, 0.23, 0.7653], ["Si", 0.6231, 0.5765, 0.7874], ["O", 0.3991, 0.6461, 0.7427], ["Zr", 0.0121, 0.4683, 0.8709], ["Si", 0.6522, 0.67, 0.6652], ["Si", 0.3798, 0.6421, 0.8845], ["N", 0.7821, 0.9447, 0.8477], ["O", 0.9689, 0.5483, 0.7868], ["N", 0.4906, 0.0886, 0.9096], ["O", 0.5523, 0.3104, 0.7785], ["Zr", 0.7141, 0.3611, 0.8146], ["N", 0.1855, 0.8832, 0.9052], ["O", 0.0539, 0.1118, 0.9053], ["Zr", 0.4819, 0.2418, 0.8749], ["Zr", 0.8845, 0.1376, 0.8257], ["O", 0.9595, 0.5431, 0.6512], ["O", 0.0982, 0.0335, 0.8519], ["O", 0.2174, 0.37, 0.6489], ["O", 0.1245, 0.8395, 0.9617], ["Si", 0.3524, 0.5212, 0.9461], ["O", 0.3471, 0.4905, 0.6984], ["N", 0.2531, 0.3203, 0.8455], ["O", 0.2318, 0.5246, 0.8688], ["O", 0.6474, 0.6938, 0.6996], ["Si", 0.3938, 0.2074, 0.7033], ["Zr", 0.0785, 0.7571, 0.7818], ["Si", 0.3589, 0.9332, 0.8951], ["Zr", 0.7651, 0.5453, 0.869], ["O", 0.4446, 0.3437, 0.7246], ["N", 0.3495, 0.1401, 0.9566], ["N", 0.1966, 0.8738, 0.8138], ["N", 0.3718, 0.8425, 0.6979], ["O", 0.6265, 0.2807, 0.9595], ["N", 0.9057, 0.8266, 0.9199], ["Zr", 0.1873, 0.3113, 0.8877], ["Zr", 0.3855, 0.9588, 0.7359], ["O", 0.4751, 0.6541, 0.8547], ["O", 0.6645, 0.0231, 0.8071], ["N", 0.5165, 0.9958, 0.9613], ["N", 0.1907, 0.3945, 0.9588], ["O", 0.9782, 0.7298, 0.6903], ["O", 0.1172, 0.6704, 0.8614], ["Zr", 0.0456, 0.0984, 0.7545], ["O", 0.1135, 0.2663, 0.7297], ["N", 0.836, 0.4328, 0.8495], ["O", 0.4595, 0.875, 0.8409], ["O", 0.8009, 0.1162, 0.6482], ["Si", 0.2981, 0.6588, 0.7682], ["N", 0.4062, 0.8011, 0.8992], ["Zr", 0.7106, 0.1023, 0.766], ["O", 0.5019, 0.526, 0.652], ["Si", 0.0318, 0.3753, 0.9462], ["O", 0.4731, 0.4885, 0.9617], ["O", 0.679, 0.2941, 0.6496], ["O", 0.7302, 0.556, 0.8084], ["Si", 0.1822, 0.1632, 0.8292], ["O", 0.6981, 0.8331, 0.9616], ["O", 0.9187, 0.5546, 0.901], ["Si", 0.4899, 0.1225, 0.9458], ["Zr", 0.2986, 0.5088, 0.8242], ["O", 0.7605, 0.9542, 0.9156], ["O", 0.7505, 0.278, 0.7435], ["O", 0.0606, 0.1424, 0.8054], ["Si", 0.4025, 0.2949, 0.7881], ["O", 0.809, 0.6086, 0.9598], ["N", 0.3795, 0.5311, 0.9104], ["O", 0.2037, 0.8669, 0.6521], ["O", 0.7734, 0.477, 0.6985], ["Si", 0.3455, 0.4092, 0.6699], ["Zr", 0.6262, 0.4522, 0.9422], ["Zr", 0.173, 0.0414, 0.928], ["O", 0.5803, 0.41, 0.8487], ["Si", 0.8772, 0.5839, 0.6746], ["O", 0.9811, 0.2464, 0.8613], ["Zr", 0.637, 0.136, 0.6748], ["Zr", 0.5115, 0.7845, 0.7085], ["N", 0.9594, 0.949, 0.7205], ["Zr", 0.5979, 0.8297, 0.8254], ["O", 0.9822, 0.0116, 0.9604], ["O", 0.4825, 0.0489, 0.7738], ["O", 0.7722, 0.628, 0.6528], ["O", 0.7119, 0.9839, 0.6928], ["N", 0.4848, 0.9954, 0.6493]]}, "definitions": "The barrier for holes is the channel's valence edge less the insulator's, and that for electrons is the insulator's conduction edge less the channel's. By our own rule, the glass's valence edge passes over one filled level for every 20 anions, which in oxides usually puts it 0.2 to 0.7 eV under the highest, and with nitrogen can put it further. Its conduction edge passes over up to as many empty levels that are spread over fewer than ten atoms.", "run_times": ["r²SCAN and HSE06 on the channel's crystal (4 atoms): 11 s on 16 vCPUs (Intel Xeon).", "melt, quench and vibrations of the glass with PET-MAD, 6 runs (110 atoms): 3,071 to 3,466 s each on 4 vCPUs (AMD EPYC).", "r²SCAN relaxation of the glass in the DFT code, 6 runs (110 atoms): 198 to 617 s each on 16 vCPUs (AMD EPYC, Intel Xeon).", "levels of the glass in the DFT code, once with HSE06 and twice with dielectric-dependent PBE0, 6 runs (110 atoms): 205 to 353 s each on 16 vCPUs (AMD EPYC, Intel Xeon).", "melt and quench of the insulator on the channel with PET-MAD, 10 runs (291 atoms): 1,126 to 1,804 s each on 16 vCPUs (AMD EPYC, Intel Xeon).", "r²SCAN relaxation of the stack in the DFT code, 10 runs (381 atoms): 379 to 1,571 s each on 16 vCPUs (Intel Xeon)."]}